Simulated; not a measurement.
{"fragment": "AlH(CH3)", "formula": "AlCH4", "covered_by": "PF3*, 3 in the cell, or 2.9 a nm²", "face": "IrAl(110)", "about": "Part of a network of reactions for the thermal atomic layer deposition of IrAl on itself. The slab was cut from the crystal at rev-vdW-DF2's lattice (a = 3.006 Å), and is 6.5 Å thick, with its lowest 50% of atoms held and Al and Ir outermost. In rev-vdW-DF2 it had the lowest surface energy, by only 1 to 3%, of 8 endings of 5 low-index faces that aren't polar, each in its smallest cell, at chemical potentials midway between those of the film's equilibria with its two neighbouring solids. In rev-vdW-DF2's tests of this slab with Cl, CO and an adatom, a finer k-mesh than the energies' moved an energy of adsorption by up to 0.04 eV (2.2%), a wider cell (where the site was the same) by 0.02 eV (1.0%), and more held layers by 0.08 eV (4.1%), where the percentages are of those energies' mean size.", "method": "Plane-wave PAW DFT in our DFT code. rev-vdW-DF2 made the structures and vibrations, from starts that learned potentials proposed, and r²SCAN+rVV10, optB88-vdW and RPBE are single points on those structures. optB88-vdW is close kin to rev-vdW-DF2, so their agreement shows little. RPBE has no dispersion, so it binds large fragments too weakly, to the slab and to each other. A star marks what is adsorbed. Energies are electronic, with no zero-point energy unless they say so. PET-MAD ran with D3 dispersion. The slab is Al32Ir32, with its lowest 32 atoms held, in a cell of 1.02 nm² by 25 Å, with a dipole correction. Its k-mesh is 2×2 shifted for structures and 3×3 for energies, which are extrapolated from a Gaussian smearing of 0.2 eV. Each energy had a search for lower electronic states. rev-vdW-DF2's also tested for a magnet, and the other methods have spin only where it found one. In a bond or a structure the slab's atoms are marked (s) and the layer's (l), and z is from the slab's highest atom under the layer alone. Atoms count as bonded within 1.22 times the sum of their covalent radii plus 0.1 Å, and hollows of different stacking aren't told apart. Wavenumbers are with the slab held still, so by the reduced mass the stretch of a bond to one of its atoms is too low, by up to about half where that atom is much the lighter. The layer is held still too, so the stretch of a heavy atom's bond to one of its light atoms can be several times too low. The layer's copies are spectators, and whatever the equation names is added to them. Every structure has that same count, which stay whole on the slab but are arranged anew, and its energy is taken against the layer alone, as its own search arranged it, which needn't be the lowest way. What is added can squeeze the spectators into the rest of a small cell, which can cost more than on a wide face at this coverage. Only a metal atom that is added, bare or in a complex, may bond to spectators, and not if one of its ligands is their like. Any other bond to one counts as another species, and so as another step. Whether such a layer would form, or last at a process's temperature, isn't tested here.", "the_layer_alone_in_rev-vdW-DF2": {"copies_by_their_bonds": {"P to 1 Ir": 3}}, "known_errors": ["Against 9 binding energies of H, O and small molecules on Ru, Rh and Ir, derived from measurements, the mean absolute error was 0.33 eV (29% of the mean size) in rev-vdW-DF2, 0.49 (43%) in r²SCAN+rVV10, 0.33 (29%) in optB88-vdW and 0.29 (25%) in RPBE. In rev-vdW-DF2, all of them were too strong. RPBE's error is mostly that of NH₃ and two alkanes, which it binds too weakly or not at all. In rev-vdW-DF2, 7 differences between them of over 0.2 eV (0.61 on average) were 25% off, and 100% had the right sign. So rev-vdW-DF2 missed our pass mark (0.2 eV and 25%, with differences under 50% off and 85% right in sign). Trends between faces are barely tested. No measured case had a halogen, a precursor or a large ligand, or was on Mo or a compound.", "In all 26 whole reactions that were checked against tabulated enthalpies (of metal halides, carbonyls and RuO₄), all four methods put the way from the gaseous precursor to the film too far uphill, by a mean 1.6 to 1.9 eV a molecule (47% to 57% of the mean size). Their spread doesn't show this error, and how it's shared among the steps is unknown.", "That check is of clean faces. Among spectators only two values were checked, water's binding among O on Ru and CO's barrier to burning among O on Rh (with 0.44 of a layer, against the measured 0.5), and the mean absolute error was 0.18 eV (20% of the mean size) in rev-vdW-DF2, 0.33 (37%) in r²SCAN+rVV10, 0.18 (21%) in optB88-vdW and 0.27 (30%) in RPBE. These are too few for a pass.", "A lower arrangement may exist. A fragment that is no step's reactant has seldom had such a start.", "Of 161 random states and tops on covered faces, a search twice as long from another seed found one lower by over 0.1 eV for 29 (18%), by 1.12 eV at most, and only a higher one for 25. It found one for 1 of the 2 that had none.", "In 14 random cases with no spin in the narrower cells, VASP's r²SCAN+rVV10 gave the saddles' heights over their two ends within 0.008 eV of this program's on average (1.0% of their mean size), and 0.04 eV at worst."], "search": "The learned potential PET-MAD relaxed 72 starts, and then 32 changes to the lowest. One more had DFT's state on the clean face, held while the spectators settled. Some were set aside, as a spectator broke up (15 starts); it broke up (9 starts). Another learned potential relaxed the lowest again. DFT relaxed 4 of the proposed structures.", "reaction": "Al(solid) + CH4(g) → AlH(CH3)*", "its_energy_eV": {"covered": {"rev-vdW-DF2": -1.66, "r²SCAN+rVV10": -1.99, "optB88-vdW": -1.7, "RPBE": -1.01, "range": "0.98 eV, 62% of their mean size (0.33 eV without RPBE)", "signs": "agree"}, "clean": {"rev-vdW-DF2": -1.83, "r²SCAN+rVV10": -2.11, "optB88-vdW": -1.85, "RPBE": -1.44}}, "rise_from_the_clean_face_eV": {"rev-vdW-DF2": 0.17, "r²SCAN+rVV10": 0.13, "optB88-vdW": 0.14, "RPBE": 0.42, "range": "0.29 eV, 135% of their mean size (0.04 eV without RPBE)", "signs": "agree"}, "in_rev-vdW-DF2": {"bonded": "Al to 2 Al and 2 Ir; H to 1 Ir", "bonded_on_the_clean_face": "Al to 2 Al and 2 Ir; H to 1 Ir", "bonds_to_the_slab_Å": {"Al1–Ir(s)": [2.41, 2.56], "Al1–Al(s)": [2.93, 2.98], "H6–Ir(s)": [1.64]}, "own_bonds_Å": {"Al1–C2": 1.95, "C2–H3": 1.1, "C2–H4": 1.1, "C2–H5": 1.1}, "bader_charge_e": 1.14, "bader_charges_e": {"Al1": 2.02, "C2": -0.73, "H3": 0.02, "H4": 0.02, "H5": 0.02, "H6": -0.21}, "work_function_eV": {"the_layer_alone": 5.23, "with_it": 4.9}, "wavenumbers_cm-1": "79 101 125 150 192 244 269 593 649 650 671 1178 1393 1395 1950 2937 3015 3027", "to_the_nearest_spectators_Å": ["Al1–F(l) 3.19", "Al1–F(l) 3.22", "Al1–P(l) 4.23"], "structure_Å": "Al1 0.00 0.00 1.88; C2 0.01 0.03 3.82; H3 -0.56 -0.79 4.26; H4 -0.41 0.98 4.19; H5 1.05 -0.03 4.19; H6 -1.45 -1.49 1.53; Al(s) -1.86 1.18 -0.14; Al(s) 1.67 -1.34 -0.12; Ir(s) 0.72 1.07 -0.16; Ir(s) -0.99 -1.38 -0.04; F(l) 1.72 -2.49 2.88; F(l) -2.96 0.81 2.87; P(l) 2.41 3.47 2.16"}, "notes_on_the_results": {"doubts": ["AlH(CH3)* on the clean face is 0.80 eV higher in rev-vdW-DF2 in the lowest pose found with no bond past the usual limit."]}, "run_times": ["a search for a fragment's layers with the learned potential PET-MAD (96 atoms): 1,671 s on 16 vCPUs (AMD EPYC).", "anneals by molecular dynamics, and relaxations with a learned potential, and not DFT (76 atoms): 103 s on one shared H100.", "relaxations with a learned potential, and not DFT, 2 runs (76 to 82 atoms): 1 s each on one shared H100.", "rev-vdW-DF2 relaxation of a slab in our DFT code, 9 runs (76 to 82 atoms): 43 to 392 s each on 16 vCPUs (AMD EPYC, Intel Xeon).", "rev-vdW-DF2 single point on a slab in our DFT code, with a search for lower electronic states, 4 runs (76 to 82 atoms): 69 to 299 s each on 16 vCPUs (AMD EPYC, Intel Xeon).", "a search for a fragment's poses with the learned potential PET-MAD (70 atoms): 98 s on 16 vCPUs (AMD EPYC).", "a search for a fragment's poses among spectators with the learned potential PET-MAD (82 atoms): 269 s on 16 vCPUs (AMD EPYC).", "a search for spectators' places around a held fragment with the learned potential PET-MAD (82 atoms): 103 s on 16 vCPUs (Intel Xeon).", "r²SCAN+rVV10 single point on a slab in our DFT code, with a search for lower electronic states, 2 runs (76 to 82 atoms): 175 to 322 s each on 16 vCPUs (Intel Xeon).", "optB88-vdW single point on a slab in our DFT code, with a search for lower electronic states, 2 runs (76 to 82 atoms): 38 to 57 s each on 16 vCPUs (AMD EPYC, Intel Xeon).", "RPBE single point on a slab in our DFT code, with a search for lower electronic states, 2 runs (76 to 82 atoms): 29 to 50 s each on 16 vCPUs (AMD EPYC, Intel Xeon).", "rev-vdW-DF2 force constants of an adsorbate by finite differences in our DFT code (82 atoms): 842 s on 16 vCPUs (Intel Xeon)."]}